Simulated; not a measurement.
{"formula": "K3AcNp2Se6", "space_group": "C2/m", "property": "magnetic ordering temperature, exchange couplings and magnons", "method": {"name": "r²SCAN+rVV10 fit to collinear orders' energies, with a classical Monte Carlo", "program": "The DFT code and UppASD 6.0.2", "known_error": "Our tests had too few crystals with such spins to give its error."}, "notes": ["The couplings are from the energies of collinear orders, with the relaxed crystal held. 13 runs were made, in cells of up to 24 atoms. The k-meshes have 30 to 60 points.", "The Curie–Weiss temperature is much rougher than an ordering temperature, and can have the wrong sign where couplings compete.", "With the same couplings, quantum spins S would have mean-field and Curie–Weiss temperatures (S + 1)/S times as large as these classical ones.", "The remaining notes are on the crystal's structure and ground state.", "A partly filled 5f shell has several states in r²SCAN, and a calculation can end in one that is up to 0.1 eV per atom above the lowest, with another gap and another ranking of the magnetic orders.", "The ground state's moments on neptunium are the spins alone, without the orbital moments that spin–orbit coupling brings. The real moments on neptunium, and their order, may be quite different, or they may vanish.", "r²SCAN puts the filled 5f levels of neptunium too high and the empty ones too low, so the real gap may be much wider than r²SCAN's.", "With spin–orbit coupling a gap in r²SCAN+rVV10 is usually too narrow, so it needn't be nearer the real one than the gap without.", "r²SCAN+rVV10 can choose the wrong magnetic order, or give one to a crystal that really has none."], "caution": "Some of these results are doubtful; see the notes after them.", "values": {"curie_temperature_K": null}, "structure": {"cell": {"a": 19.721, "b": 4.384, "c": 9.122, "beta": 106.2}, "sites": [["K", "2a", 0, 0, 0], ["K", "4i", 0.3344, 0, 0.6677], ["Ac", "2c", 0, 0, 0.5], ["Np", "4i", 0.3311, 0, 0.163], ["Se", "4i", 0.1635, 0, 0.6111], ["Se", "4i", 0.1753, 0, 0.0615], ["Se", "4i", 0.4888, 0, 0.2562]], "relaxed_in": "r²SCAN+rVV10", "starting_structure": "a calculated one from the Alexandria database"}, "ground_state": {"method": "r²SCAN+rVV10", "program": "dft", "energy_above_hull_meV_per_atom": 7, "magnetic_order": "ferromagnetic"}, "notes_on_the_results": {"notes": ["The fit is too poor for any of the figures below to be given as a value. Such a misfit comes from couplings of more than two spins, from orbitals that are filled differently in different orders, or from longer couplings than could be fitted.", "They are fitted to E = −Σ J e·e over pairs of unit vectors, so a positive J favours parallel spins. There are 5 couplings, out to 8.0 Å, which take in those of longer bonds. Of the couplings, 3 are too small to tell from none, and taken as none. The fit has no separate term for one bond within that reach, at 7.55 Å, so its coupling is either missing or taken in by others. The fit misses the energies by 1.2 meV per spin, where those energies span 8.6 meV per spin. The spins are Np 4.0 μB, by the orders' net moments. Spin–orbit coupling is left out, and the functional describes the f moments of Np badly, so what follows may be far from the truth.", "The chief couplings in meV, each with the first atom's number of such neighbours: Np–Np +2.93 (2 at 4.31 Å), +2.07 (2 at 4.38 Å).", "All of one atom's couplings add up to: Np +10.00 meV.", "In the model this order is stable against every small turn, so no spiral, canting or other order lies lower.", "In a classical Monte Carlo (UppASD) it orders at 1.6 K, against 39 K in mean field. Its couplings of over a twentieth of the strongest join the spins only into chains. The Monte Carlo's figure then rests on what little holds the order together, and on the shape of the sample that was simulated, so it isn't given as a value. Whether and where the real crystal orders would also depend on quantum fluctuations and on the anisotropy, which is left out. The Curie–Weiss temperature is +39 K for these classical spins.", "Magnons, by UppASD's linear spin-wave theory without anisotropy: their band is 7.6 meV wide, and some spins twist almost freely, at least in one direction, so no stiffness is given for the long waves."]}, "run_times": {"this_property": ["r²SCAN+rVV10 single point, 12 runs (spin-polarised): from 2.1 min (12 atoms, 60 k-points) to 15 min (24 atoms, 40 k-points) on 16 vCPUs, summing to 83 min.", "r²SCAN+rVV10 single point (24 atoms, 36 k-points, spin-polarised): 18 min on 32 vCPUs (Intel Xeon).", "UppASD, classical Heisenberg Monte Carlo temperature scan with the model's ground state and spin waves (2 spins and 4 couplings per cell, supercells of some thousands of spins): 16 s on 16 vCPUs (Intel Xeon).", "Together these used 32 vCPU-hours."]}}